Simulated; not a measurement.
{"title": "the dangling bond of (*C)₃Si• taking I from CF₃I, on 4H-SiC(0001), with one H on each top Si atom", "sort": "a dangling bond's halogenation", "process": "chemical etching, by neutral molecules or atoms in a vacuum, with no ions, light or solvent", "equation": "(*C)₃Si• + CF₃I(g) → (*C)₃SiI + CF₃(g)", "notation": "A star marks an atom that is bound to the rest of the solid, a dot a dangling bond, and (g) one molecule or atom in the gas.", "surface": "4H-SiC(0001), with one H on each top Si atom. On the reacting Si atom, H was taken off, which leaves a dangling bond.", "molecules": ["CF₃I, trifluoroiodomethane"], "series": [{"series": "A dangling bond takes a halogen from a molecule (the surface: 4H-SiC(0001), with one H on each top Si atom; the site: 1; the atom's end groups: none; the atom's bonds to the solid: 3)", "what_changes": "the etchant", "here": "CF₃I"}, {"series": "A dangling bond takes a halogen from a molecule (the etchant: CF₃I; the atom's end groups: none; the atom's bonds to the solid: 3)", "what_changes": "the surface and its site", "here": "4H-SiC(0001), with one H on each top Si atom; site 1; (*C)₃Si"}], "method": {"slab": "The slab was cut from the bulk crystal, with 4 bilayers and an H-capped back. The lowest bilayer and its H are held. For this record DFT relaxed all but the 36 held atoms of the slab's 119 (Si₄₈C₄₈H₂₃), in a periodic cell of 10.65 by 10.65 Å at 120° (0.98 nm²) that is 30 Å high. The cell's sides and the held atoms' places were set beforehand, with our DFT code, another plane-wave PAW code.", "dft": "Plane-wave PAW DFT in VASP 6.6.1, with a cutoff of 500 eV, the Γ point alone, Gaussian smearing of 0.01 eV and a dipole correction. Each gas is one molecule in a box, at the same cutoff. The PAW datasets are VASP's C_GW_new, F_GW_new, H_GW, I and Si, whose projectors are applied in real space on slabs. Structures were converged on r²SCAN+rVV10's own forces, to 0.03 eV/Å unless a doubt says otherwise, by our optimiser, in which a learned potential only chooses the next point. Each energy is then a single point from a fresh start, with its total moment held at a whole number. Where a closed shell on a slab had orbitals that polarise easily, or a narrow gap, a start with opposed moments was tried too, and a triplet if that won, if the gap was narrow or, in r²SCAN+rVV10, if one atom had filled and empty levels close together. A molecule with a small gap was tried at other total moments. Other methods began from r²SCAN+rVV10's moments, and on a slab kept an open shell's total. The lowest state is given, and that search can miss a lower one. The values in HSE06-D3(BJ), rev-vdW-DF2 and RPBE are such single points on r²SCAN+rVV10's structures, and not those methods' own minima or saddles. RPBE has no dispersion term, so can put a state that dispersion binds, as it does a large adsorbed molecule, far too high. Short launches in RPBE start each run, seed its spins, and print the charges of r²SCAN+rVV10's orbitals, which they then hold still. Their energies and forces, of which VASP can warn, aren't used. HSE06's exact exchange is on VASP's coarser grid (PRECFOCK = Fast), which by an estimate puts about 1% of such cases off by 0.02 to 0.05 eV, or over 10% of a small value.", "search": "Paths were searched with the potential PET-MAD (PET-MAD-S 1.6, learned from r²SCAN without spin), with D3(BJ) added. From 1 choice of reacting atoms it relaxed 112 poses with the bonds half made, tried to climb from 16 of them to saddles, and drove the bonds from 10 other starts, and found 8 paths, repeats included. One of the lowest paths was then tried in DFT. A lower path, or another reaction altogether, may exist. Any barrier between the gas and the path's start wasn't searched for in DFT. Beside those counts, a second search from 35 new starts, with another learned potential, offered DFT no further path. The lowest product was also sought by a second search, from new starts.", "clusters": "A value “on a cluster” is the slab's in HSE06-D3(BJ), plus the named method's less HSE06-D3(BJ)'s on C4H9F3ISi, which is cut from each structure around the reacting atoms, with H on its 9 cut bonds. A gas is its own cluster. Those runs are PySCF's, all-electron and scalar-relativistic (X2C), with density fitting and no counterpoise correction. The functionals are in x2c-TZVPPall with added diffuse functions, and the VV10 and rVV10 terms are evaluated on densities that were converged without them. Whatever the cluster leaves out, such as most of a molecule's binding by dispersion, stays the hybrid's. As a test of the cut, the change from r²SCAN+rVV10 to HSE06-D3(BJ) in the reaction energy differs by 0.25 eV between cluster and slab, or 25% of that value. In six steps of deposition, ωB97M-V's values on a cluster lay a mean 0.07 eV (6%) from its values on the whole slab in our DFT code, mostly binding more, and 0.19 eV (25%) for one adsorption.", "zero_point_terms": "They are harmonic, from the vibrations of 9 atoms at and around the reacting bonds, with all the others held. DFT's are from central differences of 0.03 Å, which soften the turning of an X–H, so that a free H₂'s or HF's reads up to about 200i cm⁻¹. "}, "known_errors": ["For five abstractions of H from silanes and germane by H or Br atoms in the gas, whose measured activation energies are 0.03 to 0.22 eV, r²SCAN+rVV10 and HSE06-D3(BJ) gave no barrier, and CCSD(T) on r²SCAN+rVV10's paths was 67% too low, so all missed our mark. These checks, and any counts of repeated searches, are from calculations in our DFT code, another code. The quickest 26 of 28 steps that were searched afresh in both codes had the same sort of outcome, though in one a search found only a part of the path. Their r²SCAN+rVV10 barriers and other energies differed by a mean 0.018 eV (under 2%), and by at most 0.05 eV but for two reaction energies (0.13 and 0.28 eV), whose searches probably found different products. The other 2 weren't compared.", "In a random 44 steps with a whole barrier, a harder search from another seed moved that by a mean 0.04 eV (3%), and lowered no highest saddle by over 0.05 eV, but in two it found only a barrier 0.3 or 0.5 eV (5 or 48%) higher. Of eight with a partial or stray path, it lowered one by 1.05 eV (75% of those barriers' mean). Of 11 with no barrier, it gave a saddle in one. ", "Energies are electronic ones, extrapolated to no smearing, with no zero-point, thermal or entropy terms and no spin–orbit coupling. They hold for this slab and coverage, and the slab's size wasn't varied for this case."], "doubts": ["Semilocal DFT spreads an unpaired electron too widely, which usually lowers a radical's barriers, and can remove them."], "reacting_bonds": {"mechanism_searched": "The reacting Si atom takes I from the molecule, whose rest leaves as a radical.", "site_and_mechanism": "directly", "bonds_to_form": ["Si85–I124"], "bonds_to_break": ["I124–C120"]}, "outcome": "No barrier was found along this path. DFT followed it downhill to the reacted state. It starts 0.25 eV below the reactants apart, with the gas's nearest atom 3.8 Å from one of the surface's. The step's largest rise is from the path's end to the products apart.", "values": [{"quantity": "barrier from the path's start to its end", "definition": "No saddle was found, in r²SCAN+rVV10. The other methods didn't test that.", "eV": {"r²SCAN+rVV10": 0.0}}, {"quantity": "largest rise", "definition": "Each method's own largest rise from one state to a later one, between the reactants and the products, among the states that it calculated. In r²SCAN+rVV10 it's from the path's end to the products apart.", "eV": {"r²SCAN+rVV10": 0.09, "HSE06-D3(BJ)": 0.08, "rev-vdW-DF2": 0.1, "RPBE": 0.0, "ωB97M-V on a cluster": 0.08}, "agreement": "The slab's 3 methods with dispersion span 0.02 eV.", "zero_point_term_to_add_eV": {"r²SCAN+rVV10": -0.01}}, {"quantity": "reaction energy", "definition": "The energy of the products apart less that of the reactants apart. It's negative where the step releases energy. The surface after was relaxed from this path's end, and may not be in its lowest form.", "eV": {"r²SCAN+rVV10": -1.01, "HSE06-D3(BJ)": -1.3, "rev-vdW-DF2": -0.88, "RPBE": -0.52, "ωB97M-V on a cluster": -1.29}, "agreement": "The slab's 3 methods with dispersion agree on the sign, and span 0.42 eV, or 42% of r²SCAN+rVV10's value. RPBE, without dispersion, has the same sign as r²SCAN+rVV10.", "zero_point_term_to_add_eV": {"r²SCAN+rVV10": -0.02}}, {"quantity": "reaction energy before anything leaves", "definition": "The energy of the path's end less that of the reactants apart.", "eV": {"r²SCAN+rVV10": -1.1, "HSE06-D3(BJ)": -1.38, "rev-vdW-DF2": -0.98, "RPBE": -0.51, "ωB97M-V on a cluster": -1.37}, "agreement": "The slab's 3 methods with dispersion agree on the sign, and span 0.40 eV, or 36% of r²SCAN+rVV10's value. RPBE, without dispersion, has the same sign as r²SCAN+rVV10.", "zero_point_term_to_add_eV": {"r²SCAN+rVV10": -0.01}}, {"quantity": "desorption energy of what leaves", "definition": "The energy of the products apart less that of the path's end. It includes the surface's relaxation afterwards, and no barrier to it was searched for.", "eV": {"r²SCAN+rVV10": 0.09, "HSE06-D3(BJ)": 0.08, "rev-vdW-DF2": 0.1, "RPBE": -0.01, "ωB97M-V on a cluster": 0.08}, "agreement": "The slab's 3 methods with dispersion agree on the sign, and span 0.02 eV.", "zero_point_term_to_add_eV": {"r²SCAN+rVV10": -0.01}}], "notes": ["A separate search over sites and conformers found no product of this equation alone that lies more than 0.05 eV below this path's."], "states": {"about": "All of these are r²SCAN+rVV10's, unless a key names another method. An atom's number is its place in the cell, and a bonded neighbour is any atom within about 1.3 times the sum of the covalent radii, which at a saddle can be a mere contact. Energies count from the surface before the step, with any arriving gas far away. An atom's moment is that within its Voronoi cell. A slab's gap and edges are those of the whole thin slab at its k-points, surface states and underside included, so they aren't the material's own. Where a molecule has no bound empty level, its LUMO is a state of its box. The dipole is the whole cell's, and is positive where its positive end is on top. Bader's charges are from VASP's smooth valence density, in basins that critic2 found, and in tests lay up to 0.23 e from those of our DFT code (about 6% of Si's, and 10% of H's). ", "in_order": [{"state": "the surface before the step", "is": "a minimum", "bonded_neighbours_Å": {"Si85": "C82 1.88, C73 1.88, C83 1.88"}, "bader_charges_e": {"Si85": 2.06}, "moments_muB": {"cell": 1.0, "Si85": 0.64}, "gap_eV": {"r²SCAN+rVV10": 1.74, "HSE06-D3(BJ)": 2.21}, "band_edges_from_the_vacuum_eV": {"r²SCAN+rVV10": {"highest_filled": -5.38, "lowest_empty": -3.63}, "HSE06-D3(BJ)": {"highest_filled": -5.64, "lowest_empty": -3.43}}, "dipole_e_Å": -1.05}, {"state": "the arriving gas", "is": "a molecule of CIF₃", "lengths_Å": {"I124–C120": 2.16}, "bonded_neighbours_Å": {"C120": "F122 1.33, F123 1.33, F121 1.33, I124 2.16", "I124": "C120 2.16"}, "bader_charges_e": {"C120": 1.85, "I124": 0.13}, "homo_lumo_gap_eV": {"r²SCAN+rVV10": 4.69, "HSE06-D3(BJ)": 5.58}}, {"state": "the path's start", "is": "no minimum, but the point from which DFT's free relaxation began, as the potential's search placed it", "energy_eV": -0.25, "lengths_Å": {"Si85–I124": 4.03, "I124–C120": 2.16}}, {"state": "the path's end", "is": "a minimum", "energy_eV": -1.1, "lengths_Å": {"Si85–I124": 2.49, "I124–C120": 3.46}, "bonded_neighbours_Å": {"Si85": "C73 1.87, C82 1.87, C83 1.87, I124 2.49", "C120": "F121 1.32, F123 1.32, F122 1.32", "I124": "Si85 2.49"}, "bader_charges_e": {"Si85": 2.58, "C120": 1.96, "I124": -0.54}, "moments_muB": {"cell": 1.0, "C120": 0.71}, "gap_eV": {"r²SCAN+rVV10": 2.79, "HSE06-D3(BJ)": 3.39}, "dipole_e_Å": -1.17}, {"state": "the surface after the step", "is": "a minimum", "lengths_Å": {"Si85–I124": 2.49}, "bonded_neighbours_Å": {"Si85": "C73 1.87, C83 1.87, C82 1.87, I124 2.49", "I124": "Si85 2.49"}, "bader_charges_e": {"Si85": 2.58, "I124": -0.55}, "gap_eV": {"r²SCAN+rVV10": 2.82, "HSE06-D3(BJ)": 3.42}, "band_edges_from_the_vacuum_eV": {"r²SCAN+rVV10": {"highest_filled": -6.25, "lowest_empty": -3.43}, "HSE06-D3(BJ)": {"highest_filled": -6.65, "lowest_empty": -3.23}}, "dipole_e_Å": -1.11}, {"state": "the leaving gas", "is": "a molecule of CF₃", "bonded_neighbours_Å": {"C120": "F123 1.32, F121 1.32, F122 1.32"}, "bader_charges_e": {"C120": 1.98}, "moments_muB": {"molecule": 1.0, "C120": 0.74}, "homo_lumo_gap_eV": {"r²SCAN+rVV10": 3.85, "HSE06-D3(BJ)": 4.78}}]}, "structures": {"about": "Positions in Å of the reacting groups and the atoms that hold them, with the vacuum along +z. The minima and saddles are r²SCAN+rVV10's. The slab is periodic in its plane, so two bonded atoms may be printed a cell apart.", "the path's start": "C73 -0.88 4.61 14.66; C82 -3.55 3.06 14.66; C83 -3.55 6.15 14.67; Si85 -2.66 4.61 15.26; C120 -3.04 6.26 20.83; F121 -3.90 7.16 20.35; F122 -3.60 5.65 21.87; F123 -1.95 6.90 21.24; I124 -2.54 4.83 19.28", "the path's end": "C73 -0.88 4.61 14.67; C82 -3.55 3.07 14.67; C83 -3.55 6.15 14.68; Si85 -2.66 4.61 15.26; C120 -2.90 6.30 20.76; F121 -3.73 7.29 20.50; F122 -3.41 5.48 21.66; F123 -1.72 6.76 21.15; I124 -2.66 4.61 17.76"}, "notes_on_the_results": {"doubts": ["It ends on a hexagonally stacked bilayer, which is one of this polytype's two sorts of terrace."]}, "run_times": ["search for the step's paths with the learned potential PET-MAD and D3(BJ) (124 atoms): 3,535 s on 16 vCPUs (AMD EPYC).", "starts for a second search with the learned potential PET-MAD and D3(BJ) (124 atoms): 354 s on 8 vCPUs (AMD EPYC).", "searches for saddles and their ends with a learned potential, and not DFT (124 atoms): 30 s on one shared H100.", "search for the lowest product with the learned potential PET-MAD and D3(BJ) (124 atoms): 183 s on 16 vCPUs (Intel Xeon).", "first guesses at the step's saddles with the learned potential PET-MAD and D3(BJ) (124 atoms): 390 s on 16 vCPUs (AMD EPYC).", "relaxations with a learned potential, and not DFT (120 atoms): 11 s on one shared H100.", "checks of the proposed structures with the learned potential PET-MAD and D3(BJ) (124 atoms): 78 s on 8 vCPUs (AMD EPYC).", "single points of a molecule or a capped cluster in HSE06-D3(BJ), ωB97M-V, r²SCAN+rVV10, in a triple-zeta basis, in PySCF, 5 runs (4 to 18 atoms): 82 to 415 s each on 8 vCPUs (AMD EPYC, Intel Xeon)."]}